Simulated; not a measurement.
{"formula": "Li2TlPuO6", "space_group": "R3", "property": "relaxed structure and formation energy", "method": {"name": "r²SCAN", "program": "dft", "known_error": "On compounds of Pa to Cm in our tests, with or without rVV10, it missed over 50 measured formation enthalpies by 0.07 to 0.08 eV per atom and 147 volumes by 2.2% on average."}, "notes": ["The values with spin–orbit coupling rest on a further run, with no atom moved and the spins started along c. All the others leave it out. With Pa to Cm we haven't tested the coupling's effect on the formation energy against measurement, and it can differ much between functionals and between programs.", "The hull is built from a list of measured and predicted phases of these elements, in the same method. Most of those were relaxed by a learned potential and then loosely by DFT, which in a few left the potential's cell as it was.", "In our tests the cohesive energies of Th to Cm missed by up to 1 eV per atom.", "Without spin–orbit coupling, which lowers free atoms of Tl, Pb, Bi and Po, the cohesive energy is too high.", "The density takes Pu's mass number as 244.", "A label such as Li1 counts that element's sites, in the structure's order.", "The formation energy is relative to bcc Li, hcp Tl, distorted δ-Pu (not its usual form, antiferromagnetic in r²SCAN, unlike the real metal) and O₂ molecules.", "Our list of phases has no other structure of this formula, so none was compared.", "A partly filled 5f shell has several states in r²SCAN, and a calculation can end in one that is up to 0.1 eV per atom above the lowest, with another gap and another ranking of the magnetic orders.", "The moments on plutonium are the spins alone, without the orbital moment, which opposes the spin and is usually as large or larger. The real moments on plutonium, and their order, may be quite different, or they may vanish.", "Plutonium has no stable isotope, so this crystal is radioactive.", "Its gap is called direct or indirect in the zone of the magnetic cell, which is twice as large as the crystal's primitive cell and folds its bands. r²SCAN puts the filled 5f levels of plutonium too high and the empty ones too low, so the real gap may be much wider than r²SCAN's, as it was by 1.5 to 2 eV in our tests of three dioxides.", "r²SCAN can choose the wrong magnetic order, or give one to a crystal that really has none."], "values": {"formation_energy_eV_per_atom": -1.917, "energy_above_hull_meV_per_atom": 65, "cohesive_energy_eV_per_atom": 4.47, "band_gap_eV": 1.22, "gap_is_direct": false, "least_direct_gap_eV": 1.46, "density_g_per_cm3": 7.74, "volume_Å3_per_atom": 11.98, "magnetic_order": "antiferromagnetic", "kind_of_order_is_decided_in_this_method": true, "net_moment_μB_per_formula_unit": 0.0, "formation_energy_with_spin_orbit_eV_per_atom": -1.972, "band_gap_with_spin_orbit_eV": 1.13, "dimensions_of_bonding": 3, "is_polar": true, "nearest_neighbours_Å": {"Li–O": 1.97, "Pu–O": 2.0, "Tl–O": 2.21}, "neighbours": {"Li1": "6 O (3 at 1.98 and 3 at 2.36 Å) [LiO₆ octahedron, uneven bonds, angles 78 to 108°]", "Li2": "6 O (3 at 1.97 and 3 at 2.57 Å) [LiO₆ octahedron, uneven bonds, angles 65 to 112°]", "Tl": "6 O (3 at 2.21 and 3 at 2.29 Å) [TlO₆ octahedron, angles 83 to 97°]", "Pu": "6 O at 2.00 Å [PuO₆ octahedron, angles 87 to 94°]", "O1": "2 Li at 1.98 and 2.57 Å, 1 Pu at 2.00 Å and 1 Tl at 2.21 Å", "O2": "2 Li at 1.97 and 2.36 Å, 1 Pu at 2.00 Å and 1 Tl at 2.29 Å"}, "shortest_distances_of_other_pairs_Å": {"Li–Tl": 3.05, "Li–Pu": 3.12, "Li–Li": 3.76, "Tl–Pu": 3.86}, "lowest_mixture_of_other_formulas": [{"formula": "Li2PuO4", "space_group": "Pnma", "share_of_atoms": 0.7, "formation_energy_eV_per_atom": -2.549, "structure_is_by_analogy": true}, {"formula": "Tl2O3", "space_group": "Ia-3", "share_of_atoms": 0.25, "formation_energy_eV_per_atom": -0.783, "structure_is_from": "the Materials Project"}, {"formula": "O2", "space_group": "C2/m", "share_of_atoms": 0.05, "formation_energy_eV_per_atom": -0.028, "structure_is_from": "the Materials Project"}], "energy_above_that_mixture_meV_per_atom": 65}, "structure": {"cell": {"a": 5.333, "c": 14.588}, "sites": [["Li", "3a", 0, 0, 0], ["Li", "3a", 0, 0, 0.4811], ["Tl", "3a", 0, 0, 0.2088], ["Pu", "3a", 0, 0, 0.702], ["O", "9b", 0.0072, 0.7052, 0.6191], ["O", "9b", 0.0073, 0.3577, 0.4418]], "relaxed_in": "r²SCAN", "before_relaxation": {"source": "a calculated one from the Alexandria database", "space_group": "R3", "cell": {"a": 5.414, "c": 14.785}, "sites": [["Li", "3a", 0, 0, 0], ["Li", "3a", 0, 0, 0.4806], ["Tl", "3a", 0, 0, 0.2084], ["Pu", "3a", 0, 0, 0.7018], ["O", "9b", 0.0038, 0.7049, 0.6194], ["O", "9b", 0.0088, 0.361, 0.4414]]}}, "notes_on_the_results": {"notes": ["DFT reaches this structure both by itself and after a learned potential has taken the relaxation's first steps. No distortion of lower symmetry was looked for, except any that an order of spins or orbitals brings, so the crystal may be unstable against one.", "The lowest orders that were compared lie within 1 meV per magnetic atom of each other, so in this method the crystal would order only below about 10 K, if at all, unless other pairs of spins couple more strongly.", "Through its 6 O, Li1 shares a face with 1 Tl, edges with 3 Pu, and corners with 6 Li (Li–O–Li 120 to 128°) and 3 Tl. Through its 6 O, Li2 shares a face with 1 Pu, edges with 3 Tl, and corners with 6 Li (Li–O–Li 120 to 128°) and 3 Pu. Through its 6 O, Tl shares a face with 1 Li, edges with 3 Li, and corners with 3 Li and 6 Pu. Through its 6 O, Pu shares a face with 1 Li, edges with 3 Li, and corners with 3 Li and 6 Tl."]}, "run_times": {"relaxation_and_ground_state": ["The learned potential PET-OMat, first guess at the structure, which DFT may not use (10 atoms): 8 s on 4 vCPUs (Intel Xeon).", "r²SCAN single point, 6 runs (10 atoms): from 23 s (196 k-points, light settings) to 90 s (7×7×7 k-mesh, spin-polarised) on 4 vCPUs (Intel Xeon), summing to 4.2 min.", "r²SCAN single point, 11 runs (spin-polarised): from 8 s (10 atoms, 98 k-points) to 80 s (20 atoms, 98 k-points, light settings) on 16 vCPUs, summing to 6.9 min.", "r²SCAN relaxation, 2 runs (10 atoms, spin-polarised): 32 s (98 k-points, 5 steps) and 1.7 min (196 k-points, 10 steps) on 16 vCPUs (Intel Xeon).", "r²SCAN single point with band energies, 2 runs (20 atoms, 196 k-points, spin-polarised): 47 s (bands at 10 k-points) and 72 s (bands at 47 k-points) on 16 vCPUs (Intel Xeon).", "r²SCAN single point with band energies (20 atoms, 32 k-points, bands at 10 k-points, spin-polarised): 73 s on 4 vCPUs (Intel Xeon).", "r²SCAN+SOC single point with band energies (20 atoms, 32 k-points, bands at 10 k-points): 57 s on 16 vCPUs (Intel Xeon).", "Together these used 3.6 vCPU-hours."]}}